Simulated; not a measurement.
{"formula": "BiPS4", "space_group": "Ibca", "property": "point defect", "of": {"defect": "S on Bi's site", "site": ["Bi", "8e", 0, 0.25, 0.1059]}, "method": {"name": "HSE06 supercell at one k-point, with the atoms held where r²SCAN+rVV10 left them after a search in PBEsol, and corrected for its size", "program": "VASP 6.6.1, with our DFT code for the band gap and the permittivities, and pydefect 0.10.1 for the correction", "known_error": "This sort of defect wasn't checked systematically, but donors' levels deeper than 0.1 eV were 0.3 eV from measured ones on average, and anion vacancies' 0.5 eV."}, "notes": ["Only the nearest neighbours are listed, so longer bonds may be left out.", "The remaining notes are on the crystal's structure and ground state.", "Without spin–orbit coupling, the gap in r²SCAN+rVV10 of a compound of Pb, Bi or Po can be far wider than the real one, as it is in PbTe and Bi₂Te₃.", "With spin–orbit coupling a gap in r²SCAN+rVV10 is usually too narrow, so it needn't be nearer the real one than the gap without."], "caution": "Some of these results are doubtful; see the notes after them.", "structure": {"cell": {"a": 11.058, "b": 10.6, "c": 19.535}, "sites": [["Bi", "8e", 0, 0.25, 0.1059], ["Bi", "8e", 0, 0.25, 0.3624], ["P", "8c", 0.0366, 0, 0.25], ["P", "8d", 0.25, 0.2814, 0], ["S", "16f", 0.0707, 0.0046, 0.6646], ["S", "16f", 0.0958, 0.1108, 0.4964], ["S", "16f", 0.1409, 0.1584, 0.2578], ["S", "16f", 0.2404, 0.1738, 0.0864]], "relaxed_in": "r²SCAN+rVV10", "starting_structure": "a measured one from the Crystallography Open Database"}, "values": {"host_band_gap_eV": 2.29, "stable_charges": [1, -1], "transition_levels": [{"charges": "+1/-1", "above_valence_band_eV": 0.72, "below_conduction_band_eV": 1.57}]}, "ground_state": {"method": "r²SCAN+rVV10", "program": "our DFT code", "energy_above_hull_meV_per_atom": 0, "magnetic_order": "none"}, "notes_on_the_results": {"notes": ["Charges from +1 to −1 were calculated, in a supercell of 48 atoms whose images lie 10.6 Å apart. There, at one mean-value k-point, away from Γ, VASP relaxed twelve defect structures with PBEsol, and then, with r²SCAN+rVV10, the best at each charge that the defect held. A relaxation stops, often at its first step in the second functional, once it is predicted to gain under 4 meV more in the first or 8 meV in the second, and that gain is counted. One that runs out of steps may have up to 50 meV left. The size correction (after Kumagai and Oba) uses a static permittivity taken as 25 to 96 by axis. In our DFT code's perturbation theory with r²SCAN a polar vibration is too near zero in frequency to fix the permittivity, and that vibration is taken as real and very soft. Of two sites it is on the one that is lowest at a charge of +1, by 0.15 eV in PBEsol. Its other charges were started only there, and on another site its levels may differ.", "VASP then ran HSE06 on four of the defect's structures and on the perfect cell, with the atoms held. Those are the states that were stable in r²SCAN or might become so, and the hybrid hasn't tested any other charge. The valence-band top is the perfect cell's highest level, moved by r²SCAN's step from its k-point to the true top, and the gap of 2.3 eV is HSE06's by our DFT code. These values leave out spin–orbit coupling, which narrows the ground state's gap by 0.38 eV.", "As the Fermi level rises through the gap, the defect's charge goes from +1 to −1. (+1/−1) lies 0.72 eV above the valence-band top and 1.57 eV below the conduction-band bottom. It takes more than one electron at once (negative U), and there the charge 0 lies 0.26 eV higher.", "Counting from the valence-band top, the study from r²SCAN+rVV10's energies, in the same gap, has (+1/−1) at 0.66 eV.", "At a charge of +1, it has 5 S at 2.09 to 2.93 Å, where Bi had 6 S at 2.80 to 2.95 Å (of which 1 S is now 3.43 Å away), and lies 0.8 Å off the site. At a charge of −1, it has 2 S at 2.02 to 2.08 Å, where Bi had 6 S at 2.80 to 2.95 Å (of which 4 S are now 3.24 to 3.61 Å away), and lies 0.8 Å off the site, and 2 S atoms have moved 0.8 to 0.9 Å off their sites.", "At a charge of +1 at least one starting structure didn't settle, or rearranged the whole cell, and is left out.", "The remaining notes are on the crystal's structure and ground state.", "An estimate puts this formula's other structure higher. It rests on a stored DFT result in our DFT code's r²SCAN+D4, shifted by a fit to the scale of our DFT code's r²SCAN+rVV10. Only the shift depends on a structure that a learned potential relaxed.", "The ground state's band edges weren't searched for again with spin–orbit coupling, so its gap with that may be too wide."]}, "run_times": {"this_property": ["Our DFT code, r²SCAN single point (48 atoms, 12 k-points): 49 s on 4 vCPUs (AMD EPYC).", "Our DFT code, r²SCAN single point (48 atoms, 32 k-points): 18 s on 16 vCPUs (AMD EPYC).", "Our DFT code, r²SCAN single point with band energies, 4 runs (48 atoms): from 14 s (12 k-points, bands at 4 k-points) to 41 s (12 k-points, bands at 37 k-points) on 16 vCPUs (AMD EPYC), summing to 89 s.", "Our DFT code, HSE06 single point with band energies (48 atoms, 9 k-points, bands at 2 k-points): 4.8 min on 32 vCPUs (AMD EPYC).", "Our DFT code, r²SCAN DFPT Γ-point phonons, permittivity and Born charges with their ground state (48 atoms, 16 k-points, further k-points of its own for the field's response): 6.0 min on 16 vCPUs (AMD EPYC).", "Our DFT code, r²SCAN DFPT Γ-point phonons with their ground state (48 atoms, 72 k-points): 21 min on 16 vCPUs (AMD EPYC).", "pydefect, finite-size charge corrections, 20 runs: 2 to 4 s each on 4 vCPUs (AMD EPYC), summing to 47 s.", "Its runs, timed or not, include those on the perfect crystal, and the semilocal search for the defect's structures."]}}